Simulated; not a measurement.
{"formula": "Na4PbO4", "space_group": "P-1", "property": "point defect", "of": {"defect": "Mn on Pb's site"}, "method": {"name": "r²SCAN supercell at one k-point, searched from several starting structures in PBEsol, relaxed in VASP, given its energies by single points in our DFT code, corrected for its size, and set against HSE06's band edges", "program": "VASP 6.6.1 for the supercells' structures, with our DFT code for their energies, our DFT code for the band edges and the permittivity, and pydefect 0.10.1 for the correction", "known_error": "Twenty-nine levels of Ti to Cu, nearly all in tetrahedral semiconductors, were 0.2 eV from measured ones on average, but both in gaps of over 3.5 eV were 0.8 too high; formation energies were 0.5 eV off for Schottky and Frenkel pairs, nearly all in halides, and a like calculation of neutral oxygen vacancies was 0.8 eV off. All those tests but the oxygen vacancies' had VASP's energies for the supercells, and not our DFT code's. The cells weren't relaxed again in our DFT code, which would usually change the energies only slightly. A capture's relaxation and emission peak are more sensitive to that."}, "notes": ["Charges from +3 to +1 were calculated, in a supercell of 54 atoms whose images lie 9.8 Å apart. There, at one mean-value k-point, away from Γ, VASP relaxed 16 defect structures with PBEsol, and then, with r²SCAN, the best at each charge that the defect held. A relaxation stops, often at its first step in the second functional, once it is predicted to gain under 4 meV more in the first or 8 meV in the second, and that gain is counted. One that runs out of steps may have up to 50 meV left. The size correction (after Kumagai and Oba) uses a static permittivity of 6.7 to 8.5 by axis.", "The remaining notes are on the crystal's structure and ground state.", "The gap in r²SCAN is typically 20 to 30% too narrow, by our tests."], "caution": "Some of these results are doubtful; see the notes after them.", "values": {"host_band_gap_eV": 2.81, "stable_charges": [2, 1, 0], "further_charges_may_be_stable": true, "transition_levels": [{"charges": "+2/+1", "above_valence_band_eV": 0.39, "below_conduction_band_eV": 2.43}, {"charges": "+1/0", "above_valence_band_eV": null, "below_conduction_band_eV": null}], "formation_energy_with_fermi_level_at_valence_band_top_eV": {"+3": -2.37, "+2": -2.95, "+1": -2.57, "0": null}, "formation_energy_with_fermi_level_in_mid_gap_eV": -1.16, "growth_for_these_energies": {"favours_the_defect": "most", "chemical_potentials_from_elements_at_0_K_eV": {"Mn": -4.5, "Pb": -1.43}, "in_equilibrium_with": ["the phases into which the crystal would decompose, in its place", "solid Na₂PbO₃ from the Materials Project", "solid Na₆PbO₅ from the Materials Project", "solid Na₅MnO₅ (structure by analogy)", "solid Na₆Pb₂O₅ (structure by analogy)"]}, "unpaired_electrons": {"+2": 1, "+1": 2}, "capture_of_a_carrier": {"charge_before": 2, "captures": "electron", "zero_phonon_line_eV": 2.43, "relaxation_energy_eV": 0.94, "mean_phonon_energy_meV": 77, "huang_rhys_factor": 12.2, "classical_barrier_to_nonradiative_capture_eV": 0.6, "emission_peak_if_radiative_eV": 1.49, "emission_width_at_300_K_eV": 0.66}}, "structure": {"cell": {"a": 5.931, "b": 5.936, "c": 8.965, "alpha": 70.93, "beta": 82.49, "gamma": 68.76}, "sites": [["Na", "2i", 0.2214, 0.1121, 0.2054], ["Na", "2i", 0.2357, 0.9808, 0.5677], ["Na", "2i", 0.2461, 0.564, 0.4086], ["Na", "2i", 0.2518, 0.7481, 0.9949], ["Pb", "2i", 0.225, 0.3389, 0.7709], ["O", "2i", 0.0107, 0.1155, 0.8041], ["O", "2i", 0.0147, 0.685, 0.6225], ["O", "2i", 0.3419, 0.348, 0.9734], ["O", "2i", 0.4915, 0.1996, 0.6146]], "relaxed_in": "r²SCAN", "starting_structure": "a calculated one from the Materials Project"}, "ground_state": {"method": "r²SCAN", "program": "our DFT code", "energy_above_hull_meV_per_atom": 22, "magnetic_order": "none"}, "notes_on_the_results": {"notes": ["Aligned by the mean electrostatic potential, HSE06's valence-band top lies 0.70 eV below r²SCAN's, and its conduction-band bottom 0.30 eV above r²SCAN's, whose gap is 1.82 eV with the supercell's settings. These values leave out spin–orbit coupling, which hardly changes the ground state's gap. Unless it is said below, a deep level stays put while those edges move, so its depth changes by that edge's shift.", "The formation energies and levels are from single points in our DFT code with r²SCAN, at the same k-point, on the structures that VASP relaxed: the perfect cell's and the defect's at charges of +3, +2 and +1. The elements' energies are our DFT code's too, as the chemical potentials are. The structures, the spins, the orbitals that decide which states count, the band masses and the relaxation that follows a capture are VASP's. So are r²SCAN's own gap and band edges above, and the energy by which the perfect crystal traps a carrier, which therefore compares only roughly with the energies here.", "The level (+1/0) isn't given: a further electron may well be held like the one before it, but this method can't show how deeply. It isn't known whether the defect can turn negative.", "At a charge of +2, with one unpaired electron and 90% of the atoms' spin on one Mn, it has 4 O at 1.66 Å, where Pb had 4 O at 2.05 to 2.09 Å. At a charge of +1, with two unpaired electrons and 90% of the atoms' spin on one Mn, it has 4 O at 1.71 Å, where Pb had 4 O at 2.05 to 2.09 Å.", "These energies put the crystal 22 meV per atom above its competing phases of other formulas, which is within the functional's error, so it is taken as level with them, which narrows the chemical potentials' range or fixes them.", "At a charge of +2 the defect can capture an electron from the conduction-band bottom, which frees 2.43 eV. The atoms then move, by 1.9 amu^½ Å in mass-weighted distance, and give 0.94 eV to phonons, so the emission peaks at 1.49 eV. Of that relaxation, 0.41 eV is the correction for the cell's size, mostly for the ions' polarisation beyond it. The motion and its forces are only those within the cell. By the forces that set off that motion, the phonons' mean energy is 77 meV, and so the Huang–Rhys factor is 12. That makes the band 0.63 eV wide at half its height in the cold, and 0.66 eV at 300 K. The two states' parabolas cross 0.60 eV up, which is the classical barrier to capture without light. Any error in HSE06's gap passes into these energies. Stiff modes rule the phonons' mean energy, so the Huang–Rhys factor is a lower bound. This isn't the light of a transition within Mn's own d or f shells, which wasn't calculated. In our tests in GaN, this method's emission peaks were 0.15 to 0.9 eV too low.", "Where Mn has a partly filled d or f shell, its levels are less sure, since r²SCAN misplaces such a shell. At a charge of +3 a state with two unpaired electrons lay lowest in PBEsol, but had some of its charge in a band. So the one that was kept, with no unpaired electrons, may be an excited state, and that charge more stable than it seems.", "These numbers aren't settled, and are only for information. With the Fermi level at the valence-band top, the formation energy came out at 0.14 eV or less at a charge of 0. A bound isn't a run's energy, but that of the next charge with a weakly bound carrier added.", "O₂ is taken as no richer than at 1000 K and 1 bar, and all else is at 0 K. With the Fermi level less than 2.57 eV above the valence-band top its energy is below zero, so it would form until it had pushed the Fermi level back.", "At a charge of +3, where it isn't stable, the last carriers may be the band's own, which only so small a cell holds near the defect. The size correction reaches 2.1 eV, so the energy at a charge of +3 is less sure. The level (+2/+1) lies inside r²SCAN's own valence band, and would leave the gap if it moved with that edge to HSE06's. By this method, the last hole at a charge of +2 is bound hardly more deeply, if at all, than one that traps itself in the perfect crystal, which gains 0.72 eV with its self-interaction avoided. So it may belong or pass to the host, and that charge may not be stable. Only the nearest neighbours are listed, so longer bonds may be left out. In such a compound of Pb, HSE06's gap may be too wide as well as too narrow, and the levels' depths err with it. The edges' error also passes into the formation energies of charged states, and of those with a shallow or localised carrier.", "The remaining notes are on the crystal's structure and ground state.", "Learned potentials relaxed some other structures of this formula and put them higher, and DFT didn't calculate them, so one may still be lower."]}, "run_times": {"this_property": ["Our DFT code, r²SCAN single point (18 atoms, 32 k-points): 19 s on 4 vCPUs (AMD EPYC).", "Our DFT code, HSE06 single point (18 atoms, 32 k-points): 1.8 min on 16 vCPUs (AMD EPYC).", "Our DFT code, r²SCAN single point with band energies (18 atoms, 75 k-points, bands at 4 k-points): 8 s on 16 vCPUs (AMD EPYC).", "Our DFT code, r²SCAN DFPT Γ-point phonons, permittivity and Born charges with their ground state (18 atoms, 60 k-points, further k-points of its own for the field's response): 94 s on 16 vCPUs (AMD EPYC).", "pydefect, finite-size charge corrections, 22 runs: 2 to 3 s each on 4 vCPUs, summing to 51 s.", "Our DFT code, r²SCAN single point, 4 runs (54 atoms, 1 k-point): from 16 s to 85 s (spin-polarised, charged cell) on 4 vCPUs (Intel Xeon), summing to 3.2 min.", "Its runs, timed or not, include those on the perfect crystal, and any on an element, but not those behind its hull of competing phases."]}}